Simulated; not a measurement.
{"formula": "Rh2TeO6", "space_group": "P4_2/mnm", "property": "elastic stiffness", "method": {"name": "r²SCAN, from the stresses under small strains with the atoms relaxed, at 0 K", "program": "dft", "known_error": "In our tests of r²SCAN on semiconductors and insulators without moments, the bulk modulus was typically 6% from the measured one (167 crystals), and the shear modulus 4%, mostly too high (57)."}, "notes": ["The values leave out spin–orbit coupling.", "The remaining notes are on the crystal's structure and ground state.", "The ground state's two gaps alone don't show whether spin–orbit coupling has inverted the bands."], "caution": "Some of these results are doubtful; see the notes after them.", "structure": {"cell": {"a": 4.585, "c": 9.327}, "sites": [["Rh", "4e", 0, 0, 0.3331], ["Te", "2a", 0, 0, 0], ["O", "4f", 0.3017, 0.3017, 0], ["O", "8j", 0.3094, 0.3094, 0.3373]], "relaxed_in": "r²SCAN", "starting_structure": "a calculated one from the Materials Project"}, "values": {"bulk_modulus_GPa": null, "shear_modulus_GPa": null, "young_modulus_GPa": null, "poisson_ratio": null, "elastically_stable": null, "elastic_constants_GPa": null, "density_g_per_cm3": 7.27}, "ground_state": {"method": "r²SCAN", "program": "dft", "energy_above_hull_meV_per_atom": 4, "magnetic_order": "none"}, "notes_on_the_results": {"notes": ["A strain of about 1% moves atoms by up to 0.22 Å, too far for the stresses to be taken as linear in it, so there are no reliable elastic constants. The crystal is very soft along that motion, or unstable. Atoms of the site O2, counting that element's sites in the structure's order, move furthest, one of them roughly along [1−10], under the strain ε₂ = −1%, ε₅ = +1.5% (x along a and y in the plane of a and b).", "A linear fit to the stresses all the same gives, in GPa, C₁₁ = 131, C₁₂ = 327, C₁₃ = 142, C₃₃ = 523, C₄₄ = 105, C₆₆ = 234 (atoms relaxed under strains of about 1%, x along a and y in the plane of a and b). By those the crystal would be mechanically unstable. These numbers may be far off, and don't count as results.", "The remaining notes are on the crystal's structure and ground state.", "In r²SCAN, a gap as narrow as this crystal's is often half the real one, or less."]}, "run_times": {"this_property": ["r²SCAN relaxation in a fixed cell for the elastic constants, 4 runs (18 atoms, 1,800 k-points): from 2.3 min (5 steps) to 9.8 min (12 steps) on 16 vCPUs (AMD EPYC), summing to 24 min."]}}